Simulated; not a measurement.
{"formula": "PaRuPt2", "space_group": "P4/mmm", "property": "Bader charges", "method": {"name": "r²SCAN, with Bader's analysis of the density", "program": "our DFT code", "known_error": "In our tests on over 100 crystals, our DFT code's and VASP's mean charges of an element differed by 0.01 e in the median, and by about 0.3 e at most, in perchlorates, where our DFT code's match a calculation with all the electrons."}, "notes": ["A Bader charge is not an oxidation state: in a salt it's usually smaller, and in an alloy it also counts how the atoms share the space.", "Our own script averages the atoms' charges, and gives any maximum of the density on a bond between two like atoms of a non-metal or metalloid to those atoms.", "Electrons between the atoms, as in an electride, count as an atom's unless the density has a maximum there.", "The values leave out spin–orbit coupling.", "The remaining notes are on the crystal's structure and ground state.", "Few compounds of Pa have been made, so a missing competing phase is likelier than usual.", "DFT can miss strong correlation in the 5f bands of protactinium, so the real states at the Fermi level may be quite different."], "structure": {"cell": {"a": 3.996, "c": 4.296}, "sites": [["Pa", "1a", 0, 0, 0], ["Ru", "1c", 0.5, 0.5, 0], ["Pt", "2e", 0, 0.5, 0.5]], "relaxed_in": "r²SCAN", "starting_structure": "a calculated one from the Open Quantum Materials Database"}, "values": {"mean_charges_e": {"Pa": 1.74, "Ru": -0.27, "Pt": -0.74}, "mean_basin_volumes_Å3": {"Pa": 16.8, "Ru": 15.8, "Pt": 18.0}}, "ground_state": {"method": "r²SCAN", "program": "our DFT code", "energy_above_hull_meV_per_atom": 0, "magnetic_order": "none"}, "run_times": {"this_property": ["Our DFT code, r²SCAN single point with Bader charges (4 atoms, 3,136 k-points): 44 s on 4 vCPUs (Intel Xeon)."]}}